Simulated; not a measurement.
{"formula": "CaIn2Ga4", "space_group": "Cmcm", "property": "orbital make-up of the electronic states", "method": {"name": "r²SCAN, with Löwdin's projections of the states", "program": "our DFT code", "known_error": "In our tests on 61 crystals, our DFT code and VASP agreed within 0.05 eV on a centre and 1 point on a share nine times in ten, but another choice of orbitals often changes a share by 10 to 60% of itself, and typically moves a centre by 0.1 eV, or by 0.3 for an early metal's d and 0.7 for a metal's p."}, "notes": ["Our DFT code projects the states on free atoms' orbitals, made orthogonal by Löwdin's method, and our own script averages over energy, so counts and shares are approximate.", "A shell's centre is the mean energy of the middle 80% of its filled states, over all its element's atoms, and its marks are the means around their 10% and 90% points. Its count includes its share of the bonds, so a formally empty shell has one too.", "Energies are from the Fermi level, and states are counted down to −17 eV. A shell may have gaps between its marks, so its centre is a mean and needn't be a level. Weight in a distant band can pull a mark far out, and the centre too.", "Densities of states are of both spins, and are converged to about 5%, except beside narrow peaks and in dips. Those at the Fermi level are averaged over about 0.1 eV, so beside a steep edge they take in its tail.", "The rest of the states lies in shells that aren't named, such as most elements' outer s, or in no orbital, as between the atoms. Most metals' empty p shells aren't projected on, so their neighbours' counts and shares take in part of that weight.", "The empty d shell of Ca is projected on for the shares, and not for the counts.", "The d shell of Ca is wide enough to take in part of the neighbours' states, so its weight at the Fermi level can be too high.", "These states are calculated without spin–orbit coupling, which would split In 5p."], "structure": {"cell": {"a": 15.991, "b": 6.208, "c": 6.292}, "sites": [["Ca", "4c", 0, 0.2496, 0.25], ["In", "8e", 0.1768, 0, 0], ["Ga", "8e", 0.342, 0, 0], ["Ga", "8g", 0.0762, 0.7415, 0.25]], "relaxed_in": "r²SCAN", "starting_structure": "a calculated one from the Alexandria database"}, "values": {"filled_shells": {"In 5s": {"electrons_per_atom": 1.0, "centre_eV": -5.75, "lower_mark_eV": -9.5, "upper_mark_eV": -2.0}, "In 5p": {"electrons_per_atom": 1.9, "centre_eV": -3.57, "lower_mark_eV": -8.7, "upper_mark_eV": -0.8}, "Ga 4s": {"electrons_per_atom": 1.1, "centre_eV": -6.91, "lower_mark_eV": -10.0, "upper_mark_eV": -2.7}, "Ga 4p": {"electrons_per_atom": 2.3, "centre_eV": -3.5, "lower_mark_eV": -8.0, "upper_mark_eV": -1.0}}, "states_at_the_fermi_level_per_eV_per_atom": 0.28, "mean_states_per_eV_per_atom_in_ranges_from_the_fermi_level": {"−1.5 to 0 eV": 0.31, "−0.3 to 0 eV": 0.24, "0 to 0.3 eV": 0.29, "0 to 1.5 eV": 0.38}, "shares_at_the_fermi_level_percent": {"Ga 4p": 40, "Ca 3d": 21, "In 5p": 21, "Ga 4s": 9, "In 5s": 6, "the rest": 3}, "states_at_the_fermi_level_per_eV_per_atom_of_its_element": {"Ca 3d": 0.41, "In 5s": 0.055, "In 5p": 0.2, "Ga 4s": 0.043, "Ga 4p": 0.19}}, "ground_state": {"method": "r²SCAN", "program": "our DFT code", "energy_above_hull_meV_per_atom": 33, "magnetic_order": "none"}, "notes_on_the_results": {"notes": ["Within 1.5 eV of the Fermi level the density of states, per eV and atom and averaged over about 0.1 eV, is highest (0.60) at +1.15 eV. Within 1.5 eV of the Fermi level it is lowest (0.18) at −0.35 eV.", "The remaining notes are on the crystal's structure and ground state.", "The crystal's relaxation began in space group C2/c with 14 atoms in the primitive cell, and ended within 0.03 Å of the higher symmetry of space group Cmcm."]}, "run_times": {"this_property": ["Our DFT code, r²SCAN single point with density of states, 2 runs (14 atoms, 6×6×6 k-mesh, 1,584-point k-mesh for the density of states): 79 to 85 s each on 16 vCPUs (AMD EPYC).", "Of these, the runs added for the analysis of the shells (methods run: r²SCAN) used 23 vCPU-minutes.", "Of these, the runs added for the analysis of the Fermi level (methods run: r²SCAN) used 21 vCPU-minutes.", "A calculation may also rest on runs that weren't added for it."]}}